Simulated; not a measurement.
{"formula": "SnI2", "space_group": "C2/m", "property": "surface energy and band edges", "of": {"face": "(2 0 1)", "termination": "I, with I at 0.53 Å and Sn at 1.25 Å beneath it as cut"}, "method": {"name": "r²SCAN+rVV10 on a slab, with HSE06 for the band edges that are marked so", "program": "dft", "known_error": "In our tests on ten faces, ionisation energies were on average 0.4 eV off in HSE06 and 0.8 in r²SCAN, and up to 1.1 and 1.7 too low (MgO), and seven faces' affinities 0.3 and 0.4 eV off on average, and up to 0.9 and 1.2; the surface energy is untested."}, "notes": ["Layers, chains or molecules can stay where the learned potential left them, with forces under the limit, so the outer atoms' moves are unsure.", "The cut breaks only long contacts, 6.8 Sn–I (3.72 Å) per nm², for the two new faces together.", "The slab is bare and stoichiometric. A learned potential (PET-OMat) chose its cut and starting positions, from which r²SCAN+rVV10 relaxed it, with its middle held. A reconstruction may have been missed.", "The remaining notes are on the crystal's structure and ground state.", "The gap of a halide in r²SCAN+rVV10 is typically 25 to 35% too narrow, by our tests.", "With spin–orbit coupling a gap in r²SCAN+rVV10 is usually too narrow, so it needn't be nearer the real one than the gap without."], "structure": {"cell": {"a": 14.224, "b": 4.447, "c": 10.924, "beta": 92.15}, "sites": [["Sn", "2a", 0, 0, 0], ["Sn", "4i", 0.267, 0, 0.308], ["I", "4i", 0.0787, 0, 0.7308], ["I", "4i", 0.3528, 0, 0.9224], ["I", "4i", 0.3604, 0, 0.5609]], "relaxed_in": "r²SCAN+rVV10", "starting_structure": "a calculated one from the Materials Project", "slab": {"atoms": 36, "thickness_A": 23.4, "surface_cell": {"a": 4.45, "b": 13.44, "gamma": 99.5}}}, "values": {"surface_energy_J_per_m2": 0.16, "ionisation_energy_eV": 5.71, "electron_affinity_eV": 3.9, "ionisation_energy_hse06_eV": 5.95, "electron_affinity_hse06_eV": 3.78, "gap_at_face_eV": 1.82, "tensile_surface_stress_averaged_over_directions_N_per_m": 0.2, "outer_atoms_move_out_from_slab_middle_A": {"I": -0.07}}, "measured": ["Measured on SnI2 (C2/m): ionisation energy 5.64 eV (film, UPS)."], "ground_state": {"method": "r²SCAN+rVV10", "program": "dft", "energy_above_hull_meV_per_atom": 0, "magnetic_order": "none"}, "notes_on_the_results": {"notes": ["The values leave out spin–orbit coupling, which takes the crystal's gap from 1.82 to 1.67 eV, and can move both band edges."]}, "run_times": {"this_property": ["The learned potential PET-OMat, first guess at the structure, which DFT may not use (9 atoms): 7 s on 4 vCPUs (AMD EPYC).", "The learned potential PET-OMat, screening and relaxations of candidate slabs, 3 runs (at most 128 atoms): from 32 s (1 face) to 5.8 min (16 faces) on 16 vCPUs (AMD EPYC), summing to 7.4 min.", "r²SCAN+rVV10 relaxation in a fixed cell, 10 runs (cell with vacuum): from 17 s (9 atoms, 16 k-points, 7 steps) to 67 s (36 atoms, 6 k-points, 7 steps) on 16 vCPUs (AMD EPYC), summing to 6.0 min.", "r²SCAN+rVV10 single point, 11 runs: from 7 s (18 atoms, 3×3×3 k-mesh) to 45 s (54 atoms, 6 k-points, cell with vacuum) on 16 vCPUs (AMD EPYC), summing to 3.8 min.", "r²SCAN+rVV10 single point, 11 runs: from 9 s (9 atoms, 9 k-points, cell with vacuum) to 39 s (18 atoms, 15 k-points, cell with vacuum) on 4 vCPUs (AMD EPYC), summing to 3.9 min.", "r²SCAN+rVV10 single point with band energies, 5 runs (cell with vacuum): from 37 s (18 atoms, 15 k-points, bands at 32 k-points) to 2.0 min (54 atoms, 6 k-points, bands at 17 k-points) on 16 vCPUs (AMD EPYC), summing to 5.5 min.", "r²SCAN+rVV10 single point with band energies, 2 runs (9 atoms, bands at 1 k-point): 7 s (24 k-points) and 8 s (30 k-points) on 4 vCPUs (AMD EPYC).", "HSE06 single point with band energies (9 atoms, 30 k-points, bands at 7 k-points): 40 s on 16 vCPUs (AMD EPYC).", "HSE06 single point, 5 runs (cell with vacuum): from 15 s (9 atoms, 9 k-points) to 2.5 min (36 atoms, 4 k-points) on 16 vCPUs (AMD EPYC), summing to 5.0 min.", "Together these used 7.8 vCPU-hours.", "These runs were for 5 cuts of its faces together."]}}